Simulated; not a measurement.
{"formula": "Y2(CO3)3", "space_group": "I2_13", "property": "second-order optical susceptibility", "method": {"name": "r²SCAN perturbation theory to third order, for the electrons at low frequency with the ions held", "program": "The DFT code, with our own scripts for the figures over directions", "known_error": "In our tests on 17 crystals with gaps over 1.5 eV in r²SCAN, a main entry was typically 15% from the one measured with infrared light and at worst 3 times it, in NaNO₂, and small entries were far rougher."}, "notes": ["The response has local fields but no excitons, and keeps r²SCAN's own gap, which is about 6.5 eV on its k-mesh, though a mesh can miss the band edges.", "d is half of χ⁽²⁾, in Voigt's notation with x, y and z along a, b and c. Symmetry, and Kleinman's at low frequency, gives the entries that aren't listed, and all change sign in the inverted crystal.", "A powder's d is Kurtz and Perry's root mean square over orientations, which ignores phase matching. The largest d is a size, without its sign.", "Miller's ratio is the powder's d over the cube of the mean linear susceptibility.", "A direction in square brackets is a lattice vector's.", "The remaining notes are on the crystal's structure and ground state.", "The gap in r²SCAN is typically 20 to 30% too narrow, by our tests."], "values": {"powder_d_pm_per_V": 0.66, "largest_d_with_pump_and_harmonic_polarised_alike_pm_per_V": 0.9, "light_polarised_for_that_d": "along [111]", "d_pm_per_V": {"d14": 0.78}, "refractive_index": 1.629, "miller_ratio_pm_per_V": 0.146}, "structure": {"cell": {"a": 9.12}, "sites": [["Y", "8a", 0.0281, 0.0281, 0.0281], ["C", "12b", 0.3371, 0, 0.25], ["O", "12b", 0.4778, 0, 0.25], ["O", "24c", 0.0032, 0.3723, 0.2694]], "relaxed_in": "r²SCAN", "starting_structure": "a guess, made by putting other elements into another crystal's structure, and relaxing or resizing it with learned potentials"}, "ground_state": {"method": "r²SCAN", "program": "dft", "energy_above_hull_meV_per_atom": 0, "magnetic_order": "none"}, "run_times": {"this_property": ["r²SCAN DFPT Raman tensors and χ⁽²⁾ with their ground state (28 atoms, 2×2×2 k-mesh, 3×3×3 k-mesh for the density and further k-points of its own for the field's response): 29 s on 16 vCPUs (AMD EPYC)."]}}